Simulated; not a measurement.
{"property": "adsorption energy", "adsorbate": "H2S", "adsorbate_name": "hydrogen sulfide", "adsorbate_formula": "H2S", "surface": "bare Cu(110)", "series": ["Adsorption of the hydrides of Si, P, S and Cl on bare Cu(110), changing the element", "Adsorption of H2S on bare Cu, changing the face"], "definition": "The energy of the slab with one adsorbate, less those of the relaxed clean slab and the free adsorbate, so that a negative one means binding. It has no zero-point, thermal or spin–orbit term.", "method": "Plane-wave PAW DFT, with a dipole correction and Gaussian smearing of 0.2 eV, extrapolated to none. r²SCAN+rVV10 relaxed the slabs at a cutoff of 570 eV with a shifted 2×2 mesh, and their energies are single points with a shifted 4×4 mesh. rev-vdW-DF2, vdW-DF2 and RPBE each relaxed the lowest structure and its references again, with no search of its own (so a looser form may be lower in it) and with the slab scaled to its own lattice, at 510 eV (570 for vdW-DF2). The free adsorbate is in a box, at Γ with 0.01 eV of smearing. The DFT code's cutoffs are the middle of a smooth edge, and its single points have its search for lower electronic states. The slab's runs have no spin.", "slab": "The slab was cut from the bulk crystal, with 6 atomic layers. The lowest 2 are held at the bulk's places. Its cell has 72 Cu, and one adsorbate on one side, which is 0.93 per nm².", "search": "The learned potential PET-MAD with D3 and another learned potential proposed poses from 208 starts and 24 further moves. DFT took a few steps in 10 trials, and went on to relax 4. The search was for the whole molecule, and didn't look for its reactions, whose products may lie much lower. Starts were put in contact, so a barrier may lie between the gas and a structure here.", "known_errors": "Against 16 measured energies of NH₃ and small organic molecules on Cu, Ag, Au and Pt, r²SCAN+rVV10 failed our check. It missed them by 0.22 eV on average (31% of their mean), always binding too strongly, and changes between like cases by 0.22 eV (42%). The other methods' errors in the energies were 11% in rev-vdW-DF2, 34% in vdW-DF2 and 55% in RPBE (4 cases). Against the RPA on its own structures, on Cu, Ru, Mo and TiN, r²SCAN+rVV10 bound molecules more strongly by 0.42 eV on average (44%, in 38 cases), and atoms and radicals by 0.45 eV (12%, in 17). rev-vdW-DF2 did so by 21% and 13%. In 70 random cases, two searches that were at least as thorough as this one differed by over 0.05 eV in five (by up to 1.2 eV, or about 50%), and in a sixth only one of them found a minimum with the molecule whole. So a lower structure is missed in a few per cent or more. In 25 cases, 1.3 to 2 times the area moved the energy by 0.02 eV on average (1%), and 0.19 at most. On ten metallic faces two more held layers moved CO's and O's energies by 0.06 eV on average (2%), and by 0.13 at most.", "adsorption_energy_eV": {"r²SCAN+rVV10": -0.77, "rev-vdW-DF2": -0.64, "vdW-DF2": -0.41, "RPBE": -0.22}, "agreement": "The 4 functionals agree on the sign. They span 0.55 eV, or 71% of r²SCAN+rVV10's value.", "in_r²SCAN+rVV10": {"geometry": {"about": "A bond here is a distance within 0.4 Å of the sum of two covalent radii, or 0.3 Å with H.", "binding": "Its S is bonded to 1 Cu of the surface.", "bonds_to_the_surface": {"adsorbate S (which had bonds to 2 H) to surface Cu": {"ang": [2.29], "bond_index_ICOBI": [0.23]}}, "height_of_its_lowest_S_over_the_outermost_Cu_ang": 2.36, "its_most_changed_bonds_free_and_adsorbed_ang": {"S–H": [[1.341, 1.349], [1.341, 1.349]]}, "angles_free_and_adsorbed_deg": {"at its bonded S": [[91.9], [92.6]]}, "largest_move_in_the_slab_but_for_H_ang": {"Cu": 0.07}, "shortest_distance_to_its_periodic_images_ang": 8.73}, "parts_of_the_energy_eV": {"straining_the_slab": 0.03, "straining_the_adsorbate": 0.0, "joining_the_two_in_those_shapes": -0.8}, "rVV10's_term_within_the_whole_eV": -0.18, "bader_charges_e": {"net_on_the_adsorbate's_atoms": 0.09, "at_its_closest_bonds_before_and_after": {"adsorbate S (which had bonds to 2 H)": [0.06, 0.05], "surface Cu": [-0.01, 0.12]}}, "dipole_of_the_free_adsorbate_debye": 1.01, "work_function_clean_and_covered_eV": [4.53, 4.0], "d_band_centre_of_the_clean_site_from_the_fermi_level_eV": {"Cu": -2.44}, "vibrations": {"about": "Harmonic and unscaled. The slab is fixed but for atoms bonded to the adsorbate (unless 6.5 or more times as heavy as their partner), so some modes are partly the slab's. The zero-point change is with all of it fixed. The adsorbed list has only modes with over 12% of their kinetic energy on the adsorbate. Modes against the surface are rough, and those under 100 cm⁻¹ aren't listed.", "free_per_cm": [2717, 2702, 1202], "adsorbed_per_cm": [2629, 2617, 1169, 445, 401, 232, 120], "change_of_zero_point_energy_on_adsorption_eV": 0.06}, "other_relaxed_structures": [{"binding": "Its S is bonded to 2 Cu of the surface.", "closest_bonds": ["adsorbate S (which had bonds to 2 H) to surface Cu, 2.28 Å", "adsorbate S (which had bonds to 2 H) to surface Cu, 2.29 Å"], "energy_from_the_same_zero_eV": -0.75}], "structure": {"about": "In Å, from the slab's nearest atom, with z along the outward normal.", "cell_ang": [[10.07, 0.0, 0.0], [0.0, 10.681, 0.0], [0.0, 0.0, 23.0]], "adsorbate": ["S 0.09 -0.03 2.29", "H 1.01 -0.98 2.51", "H 0.97 0.97 2.54"], "nearest_atoms_of_the_slab": ["Cu 0.00 0.00 0.00", "Cu 2.54 0.00 -0.10", "Cu -2.54 0.00 -0.10", "Cu 0.00 -3.56 -0.08", "Cu 0.00 3.56 -0.08", "Cu 1.26 -1.78 -1.22", "Cu 1.26 1.78 -1.22", "Cu 2.51 -3.56 -0.08", "Cu 2.51 3.56 -0.08", "Cu -1.26 -1.78 -1.21"]}}, "as_the_other_functionals_relaxed_it": {"rev-vdW-DF2": {"lattice_longer_by_percent": 1.3, "bond_from_its_S_to_Cu_ang": 2.32}, "vdW-DF2": {"lattice_longer_by_percent": 5.4, "bond_from_its_S_to_Cu_ang": 2.48}, "RPBE": {"lattice_longer_by_percent": 3.2, "bond_from_its_S_to_Cu_ang": 2.4}}, "orbital_levels_from_the_vacuum_eV": {"about": "An empty level within 1.2 eV of the vacuum is left out.", "r²SCAN+rVV10": {"free_adsorbate": {"highest_filled": -6.54}}}, "runs_below": "They are those on the slab with its adsorbate, and any that ran out of memory. The references' had like inputs, and are left out with their warnings. The first steps were stopped after six on purpose, which the DFT code can call a failure.", "run_times": ["relaxations with a learned potential, and not DFT (75 atoms): 16 s on one shared H100.", "search for poses with the learned potential PET-MAD-S 1.6.0 and D3 (75 atoms): 361 s on 16 vCPUs (Intel Xeon).", "r²SCAN+rVV10 first steps from several poses in the DFT code, 3 runs (75 atoms): 271 to 579 s each on 8 vCPUs (AMD EPYC).", "r²SCAN+rVV10 relaxation, 2 runs (75 atoms): 78 to 168 s each on 8 vCPUs (AMD EPYC).", "r²SCAN+rVV10 forces at displaced structures, for vibrations, in the DFT code (75 atoms): 1,259 s on 8 vCPUs (AMD EPYC).", "r²SCAN+rVV10 single point, 4 runs (75 atoms): 146 to 404 s each on 16 vCPUs (AMD EPYC).", "rev-vdW-DF2 relaxation (75 atoms): 1,179 s on 8 vCPUs (Intel Xeon).", "rev-vdW-DF2 single point (75 atoms): 58 s on 16 vCPUs (AMD EPYC).", "vdW-DF2 relaxation (75 atoms): 453 s on 8 vCPUs (AMD EPYC).", "vdW-DF2 single point (75 atoms): 71 s on 16 vCPUs (AMD EPYC).", "RPBE relaxation (75 atoms): 592 s on 8 vCPUs (Intel Xeon).", "RPBE single point (75 atoms): 91 s on 16 vCPUs (Intel Xeon)."]}